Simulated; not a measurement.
{"material": "amorphous B₀.₉Zn₀.₁O₁.₄₅ on Si", "family": "amorphous insulators on silicon, germanium and other cubic channels", "design": {"channel": "Si", "host": "B", "guest": "Zn", "share": 0.1, "nitrogen": 0}, "what": "one periodic stack of amorphous B₀.₉Zn₀.₁O₁.₄₅ and Si(001), with two interfaces", "formula": "Zn6B54O103Si88", "method": "A stack is periodic, with two abrupt interfaces on Si(001), and has no native oxide, interlayer, hydrogen or fixed charge. The insulator has just enough extra anions to take the electrons of the faces' cut bonds. The insulator was melted and quenched between the faces by the learned potential PET-MAD, with every mass set to 25 u, under restraints that keep the channel whole, its back bonds free of anions, the anions apart and the film unpolarised. Then r²SCAN relaxed it for up to about eight steps at one k-point, with the channel's inner planes held, and lined up the two sides by the potentials at their atoms. The insulator's edges are medians over 6 cells of the glass alone, which PET-MAD quenched and r²SCAN relaxed. They are from PBE0 with 1/ε∞ of exact exchange, in one snapshot of PET-MAD's zero-point and 300 K vibrations. The channel's edges are HSE06's at r²SCAN's lattice, with the valence edge raised as spin–orbit coupling raises r²SCAN's. The code is our DFT code, but for the channel's lattice and spin–orbit shift and the glass's ε∞, which are VASP's.", "check_against_measurements": {"summary": "This method failed its check, against internal photoemission from one group on 12 channels and photoemission from seven groups on silicon. Between channels, a change in the insulator's conduction edge over the channel's valence edge was 0.68 eV off (root mean square), where 0.5 was allowed and predicting no change gives 0.70. A change of insulator was 0.69 eV off for electrons, against 0.64, and 0.87 for holes, against 0.92. Without silica, both were about twice as far off as predicting no change. Against internal photoemission, the conduction edges of insulators other than silica lay 0.5 eV too low on silicon, on average, and 0.5 eV too high on germanium. Barriers for holes were 0.7 eV too high on average, and Al₂O₃'s and HfO₂'s on silicon 0.9 to 2.3 eV too high. Nine of the alloy channels weren't compared, SiGe among them. The channel's gap, which the barrier for electrons subtracts, is unchecked, as are the density, the permittivity and the bonds.", "properties": {}}, "caveats": ["The potential feels no long-range field, and it sets where the ions near the interface end up, and so the interface's dipole. Melting eight pairs again in r²SCAN moved their mean barriers by up to 0.7 eV, and the standard errors leave that out.", "A stack has a gap if r²SCAN gives it over 0.3 eV at its one k-point. The others are averaged in, and the mean is unsound if they are the majority.", "By our own rule, a cell is partly crystallised if its cations' strongest Bragg peak is over half a perfect crystal's. Glassy ones have 0.15 to 0.4 of it, and some lie between.", "The hybrid's gaps of these glasses can miss those of real films by about 2 eV either way. Silica's is 9.9 eV against a measured 8.9 (Afanas'ev and Stesmans, 2000)."], "this_stack": {"electron_barrier_ev": 2.702, "hole_barrier_ev": 5.493, "r2scan_gap_at_one_k_point_ev": 1.273}, "mean_of_all_stacks": {"electron_barrier_ev": 3.129, "hole_barrier_ev": 5.066, "percent_with_a_gap": 90.0}, "partly_crystallised": false, "strongest_bragg_peak_of_the_cations": 0.153, "mean_atom_of_the_channel_faces": {"bonds_to_insulator_anions": 2.062, "bonds_to_insulator_cations": 0.0, "bonds_along_the_face": 0.0, "share_with_under_four_bonds": 0.0}, "largest_force_left_ev_angstrom": 0.075, "quench_ps": 14.7, "structure_from_learned_potential": {"lattice_angstrom": [[10.88, 0.0, 0.0], [0.0, 10.88, 0.0], [0.0, 0.0, 33.609]], "sites_fractional": [["Si", 0.0157, 0.0096, 0.4075], ["Si", 0.2256, 0.2187, 0.4118], ["Si", 0.0214, 0.5205, 0.4042], ["Si", 0.2269, 0.7255, 0.4064], ["Si", 0.5197, 0.0149, 0.4027], ["Si", 0.7233, 0.2217, 0.4034], ["Si", 0.5176, 0.5257, 0.4025], ["Si", 0.7323, 0.7235, 0.4004], ["Si", 0.1299, 0.3704, 0.3684], ["Si", 0.373, 0.1267, 0.3669], ["Si", 0.1227, 0.8701, 0.3661], ["Si", 0.3704, 0.6262, 0.3641], ["Si", 0.6186, 0.3704, 0.3651], ["Si", 0.873, 0.1177, 0.3659], ["Si", 0.6252, 0.8722, 0.3631], ["Si", 0.8788, 0.6206, 0.3624], ["Si", 0.9992, 0.2493, 0.3261], ["Si", 0.2498, 0.9981, 0.3256], ["Si", 0.9994, 0.7512, 0.3235], ["Si", 0.2495, 0.4951, 0.3248], ["Si", 0.4942, 0.2496, 0.3241], ["Si", 0.7511, 0.9974, 0.3235], ["Si", 0.4964, 0.7501, 0.3235], ["Si", 0.7484, 0.4942, 0.3241], ["Si", 0.125, 0.125, 0.2832], ["Si", 0.375, 0.375, 0.2832], ["Si", 0.125, 0.625, 0.2832], ["Si", 0.375, 0.875, 0.2832], ["Si", 0.625, 0.125, 0.2832], ["Si", 0.875, 0.375, 0.2832], ["Si", 0.625, 0.625, 0.2832], ["Si", 0.875, 0.875, 0.2832], ["Si", 0.0, 0.0, 0.2428], ["Si", 0.25, 0.25, 0.2428], ["Si", 0.0, 0.5, 0.2428], ["Si", 0.25, 0.75, 0.2428], ["Si", 0.5, 0.0, 0.2428], ["Si", 0.75, 0.25, 0.2428], ["Si", 0.5, 0.5, 0.2428], ["Si", 0.75, 0.75, 0.2428], ["Si", 0.125, 0.375, 0.2023], ["Si", 0.375, 0.125, 0.2023], ["Si", 0.125, 0.875, 0.2023], ["Si", 0.375, 0.625, 0.2023], ["Si", 0.625, 0.375, 0.2023], ["Si", 0.875, 0.125, 0.2023], ["Si", 0.625, 0.875, 0.2023], ["Si", 0.875, 0.625, 0.2023], ["Si", 0.0, 0.25, 0.1619], ["Si", 0.25, 0.0, 0.1619], ["Si", 0.0, 0.75, 0.1619], ["Si", 0.25, 0.5, 0.1619], ["Si", 0.5, 0.25, 0.1619], ["Si", 0.75, 0.0, 0.1619], ["Si", 0.5, 0.75, 0.1619], ["Si", 0.75, 0.5, 0.1619], ["Si", 0.125, 0.125, 0.1214], ["Si", 0.375, 0.375, 0.1214], ["Si", 0.125, 0.625, 0.1214], ["Si", 0.375, 0.875, 0.1214], ["Si", 0.625, 0.125, 0.1214], ["Si", 0.875, 0.375, 0.1214], ["Si", 0.625, 0.625, 0.1214], ["Si", 0.875, 0.875, 0.1214], ["Si", 0.0027, 0.0002, 0.0808], ["Si", 0.2456, 0.2492, 0.0807], ["Si", 0.0048, 0.4978, 0.0784], ["Si", 0.2499, 0.7477, 0.0809], ["Si", 0.5041, 0.0, 0.0833], ["Si", 0.7541, 0.246, 0.0811], ["Si", 0.504, 0.5024, 0.0824], ["Si", 0.7528, 0.7455, 0.0807], ["Si", 0.1288, 0.3687, 0.0357], ["Si", 0.3806, 0.1254, 0.0446], ["Si", 0.1268, 0.8721, 0.04], ["Si", 0.3832, 0.6277, 0.0419], ["Si", 0.6322, 0.3809, 0.0432], ["Si", 0.8885, 0.1316, 0.0409], ["Si", 0.6356, 0.8853, 0.0436], ["Si", 0.8799, 0.6263, 0.038], ["Si", 0.9989, 0.2935, 0.9816], ["Si", 0.2749, 0.9855, 0.0054], ["Si", 0.9794, 0.7755, 0.998], ["Si", 0.2883, 0.4779, 0.0017], ["Si", 0.4888, 0.2703, 0.0074], ["Si", 0.78, 0.9885, 0.0026], ["Si", 0.4984, 0.7765, 0.0052], ["Si", 0.7759, 0.476, 0.0005], ["O", 0.3432, 0.8391, 0.7193], ["O", 0.9967, 0.7998, 0.783], ["O", 0.4767, 0.1961, 0.7057], ["B", 0.4929, 0.4122, 0.4737], ["O", 0.1226, 0.6228, 0.4207], ["B", 0.9764, 0.5421, 0.5639], ["O", 0.3247, 0.1577, 0.9184], ["Zn", 0.3722, 0.5361, 0.9216], ["O", 0.382, 0.8779, 0.9824], ["B", 0.6172, 0.6293, 0.8088], ["B", 0.423, 0.0747, 0.7752], ["O", 0.5338, 0.597, 0.9107], ["O", 0.3916, 0.3714, 0.9887], ["B", 0.4555, 0.5125, 0.5414], ["O", 0.118, 0.1155, 0.4162], ["B", 0.6134, 0.5681, 0.8797], ["O", 0.24, 0.9543, 0.8524], ["O", 0.6285, 0.1111, 0.4176], ["O", 0.422, 0.841, 0.4988], ["O", 0.5074, 0.4387, 0.5132], ["O", 0.1989, 0.1646, 0.5227], ["O", 0.7101, 0.0377, 0.9624], ["O", 0.6233, 0.1601, 0.5046], ["Zn", 0.8922, 0.0902, 0.6056], ["O", 0.5866, 0.1494, 0.6107], ["O", 0.77, 0.1588, 0.5748], ["O", 0.8076, 0.9723, 0.7791], ["O", 0.6373, 0.9902, 0.8779], ["O", 0.5151, 0.7088, 0.7239], ["B", 0.0928, 0.5547, 0.7979], ["B", 0.6726, 0.2212, 0.5912], ["O", 0.1945, 0.9271, 0.6762], ["O", 0.9747, 0.9584, 0.4508], ["B", 0.1344, 0.5623, 0.6103], ["O", 0.3408, 0.1527, 0.8478], ["B", 0.0403, 0.3651, 0.8364], ["B", 0.9202, 0.9373, 0.8807], ["O", 0.1778, 0.6974, 0.5322], ["O", 0.0603, 0.4334, 0.803], ["O", 0.8598, 0.1765, 0.6777], ["O", 0.1435, 0.6658, 0.8979], ["O", 0.3842, 0.1251, 0.6338], ["B", 0.7609, 0.2215, 0.6971], ["B", 0.2173, 0.1112, 0.9322], ["O", 0.9432, 0.0003, 0.6482], ["B", 0.2088, 0.8806, 0.6388], ["O", 0.0631, 0.4113, 0.874], ["O", 0.6535, 0.3446, 0.5861], ["O", 0.2125, 0.0608, 0.9692], ["O", 0.6927, 0.7213, 0.8081], ["O", 0.0812, 0.0514, 0.8167], ["O", 0.6401, 0.7832, 0.901], ["Zn", 0.4976, 0.4042, 0.7878], ["B", 0.9095, 0.0567, 0.6818], ["O", 0.4582, 0.4971, 0.446], ["B", 0.5437, 0.8521, 0.5109], ["B", 0.5683, 0.6025, 0.7343], ["O", 0.8276, 0.8884, 0.4983], ["B", 0.2196, 0.8554, 0.7094], ["B", 0.3251, 0.0316, 0.8359], ["Zn", 0.6921, 0.0791, 0.8003], ["O", 0.7975, 0.7738, 0.441], ["O", 0.2603, 0.2472, 0.4582], ["O", 0.6255, 0.8095, 0.4814], ["B", 0.2523, 0.6104, 0.5487], ["O", 0.0573, 0.0997, 0.5715], ["O", 0.4169, 0.7782, 0.9184], ["O", 0.6893, 0.1486, 0.7205], ["O", 0.6726, 0.1805, 0.8433], ["B", 0.3994, 0.7322, 0.7092], ["O", 0.1788, 0.9479, 0.6054], ["B", 0.069, 0.7368, 0.7588], ["B", 0.5383, 0.3917, 0.5945], ["O", 0.5625, 0.1926, 0.9746], ["Zn", 0.6624, 0.0413, 0.5418], ["B", 0.5195, 0.2057, 0.492], ["O", 0.3998, 0.9948, 0.8057], ["O", 0.0278, 0.7195, 0.9552], ["O", 0.8509, 0.387, 0.4987], ["B", 0.1419, 0.066, 0.602], ["Zn", 0.8375, 0.8025, 0.7988], ["O", 0.7303, 0.3442, 0.692], ["B", 0.1164, 0.9718, 0.8458], ["O", 0.3628, 0.59, 0.531], ["O", 0.9691, 0.6261, 0.5333], ["O", 0.2587, 0.5523, 0.9615], ["B", 0.6585, 0.1178, 0.8769], ["O", 0.2531, 0.7639, 0.6332], ["B", 0.2577, 0.6591, 0.6568], ["B", 0.0077, 0.1489, 0.8072], ["O", 0.2148, 0.8184, 0.9436], ["O", 0.9938, 0.2412, 0.5214], ["O", 0.876, 0.8808, 0.9874], ["B", 0.13, 0.73, 0.9318], ["B", 0.8649, 0.3783, 0.4585], ["O", 0.2644, 0.1896, 0.6894], ["B", 0.3871, 0.8566, 0.4606], ["B", 0.4756, 0.1997, 0.6217], ["B", 0.3383, 0.8217, 0.9451], ["O", 0.5683, 0.5686, 0.8417], ["O", 0.1301, 0.7965, 0.7283], ["O", 0.4974, 0.5008, 0.5796], ["O", 0.9191, 0.004, 0.7187], ["B", 0.0131, 0.417, 0.9115], ["O", 0.2924, 0.5363, 0.8686], ["O", 0.7303, 0.5211, 0.9563], ["O", 0.0854, 0.6091, 0.7619], ["O", 0.172, 0.1596, 0.6268], ["O", 0.0138, 0.5779, 0.6014], ["O", 0.949, 0.4555, 0.4412], ["O", 0.7298, 0.5298, 0.8856], ["B", 0.9465, 0.8834, 0.4822], ["O", 0.5172, 0.296, 0.4618], ["O", 0.6184, 0.5197, 0.7089], ["O", 0.4427, 0.9476, 0.438], ["O", 0.5404, 0.1193, 0.7694], ["O", 0.3516, 0.4037, 0.8136], ["O", 0.9386, 0.1451, 0.7735], ["O", 0.962, 0.1634, 0.9586], ["O", 0.3306, 0.113, 0.751], ["B", 0.8914, 0.0372, 0.7563], ["O", 0.033, 0.8092, 0.498], ["B", 0.3396, 0.2158, 0.8824], ["O", 0.3554, 0.3417, 0.8829], ["B", 0.3332, 0.4239, 0.8516], ["O", 0.8705, 0.3626, 0.9914], ["B", 0.9947, 0.1051, 0.9244], ["O", 0.3424, 0.6443, 0.6865], ["O", 0.1317, 0.6245, 0.8297], ["B", 0.696, 0.8823, 0.885], ["O", 0.5928, 0.3306, 0.7469], ["O", 0.2936, 0.787, 0.4448], ["B", 0.0577, 0.7107, 0.5223], ["O", 0.9113, 0.4854, 0.9183], ["O", 0.1128, 0.1128, 0.9096], ["O", 0.819, 0.8674, 0.8718], ["O", 0.1774, 0.5674, 0.6486], ["O", 0.569, 0.5694, 0.7746], ["O", 0.5703, 0.7307, 0.9665], ["O", 0.6487, 0.1806, 0.9123], ["B", 0.5445, 0.7321, 0.9247], ["B", 0.0845, 0.1728, 0.538], ["O", 0.0324, 0.9028, 0.8664], ["O", 0.4037, 0.1734, 0.5073], ["O", 0.58, 0.8952, 0.5458], ["O", 0.0693, 0.3606, 0.9431], ["B", 0.5733, 0.1916, 0.7339], ["B", 0.2874, 0.1964, 0.495], ["B", 0.7461, 0.8242, 0.4749], ["B", 0.3589, 0.1674, 0.715], ["B", 0.9312, 0.3494, 0.5267], ["B", 0.642, 0.1356, 0.9498], ["O", 0.2198, 0.5402, 0.5808], ["O", 0.4573, 0.324, 0.6171], ["O", 0.9539, 0.4196, 0.5596], ["O", 0.796, 0.2969, 0.4379], ["B", 0.2742, 0.1605, 0.6504], ["O", 0.0058, 0.2456, 0.8334], ["B", 0.6482, 0.3997, 0.7161], ["O", 0.9069, 0.0385, 0.9048], ["B", 0.7903, 0.5118, 0.9208], ["B", 0.185, 0.608, 0.8649], ["O", 0.63, 0.6207, 0.4124]]}, "structure_after_r2scan": {"lattice_angstrom": [[10.88, 0.0, 0.0], [0.0, 10.88, 0.0], [0.0, 0.0, 33.609]], "sites_fractional": [["Si", 0.0145, 0.015, 0.4053], ["Si", 0.2252, 0.2205, 0.4078], ["Si", 0.0217, 0.5202, 0.4025], ["Si", 0.226, 0.7252, 0.4052], ["Si", 0.5193, 0.0147, 0.4005], ["Si", 0.7223, 0.2222, 0.4021], ["Si", 0.5183, 0.5263, 0.4012], ["Si", 0.7323, 0.7222, 0.3999], ["Si", 0.13, 0.3721, 0.3666], ["Si", 0.3732, 0.1266, 0.3651], ["Si", 0.1211, 0.8706, 0.3661], ["Si", 0.3707, 0.6272, 0.3635], ["Si", 0.6183, 0.371, 0.3645], ["Si", 0.8727, 0.1211, 0.3647], ["Si", 0.6266, 0.8712, 0.3628], ["Si", 0.8788, 0.6214, 0.3619], ["Si", 0.9994, 0.2502, 0.3249], ["Si", 0.2487, 0.9972, 0.3249], ["Si", 0.9995, 0.7514, 0.323], ["Si", 0.2505, 0.4965, 0.3239], ["Si", 0.4952, 0.2499, 0.3232], ["Si", 0.7513, 0.9977, 0.3231], ["Si", 0.4972, 0.7504, 0.323], ["Si", 0.7484, 0.4945, 0.3238], ["Si", 0.125, 0.125, 0.2832], ["Si", 0.375, 0.375, 0.2832], ["Si", 0.125, 0.625, 0.2832], ["Si", 0.375, 0.875, 0.2832], ["Si", 0.625, 0.125, 0.2832], ["Si", 0.875, 0.375, 0.2832], ["Si", 0.625, 0.625, 0.2832], ["Si", 0.875, 0.875, 0.2832], ["Si", 0.0, 0.0, 0.2428], ["Si", 0.25, 0.25, 0.2428], ["Si", 0.0, 0.5, 0.2428], ["Si", 0.25, 0.75, 0.2428], ["Si", 0.5, 0.0, 0.2428], ["Si", 0.75, 0.25, 0.2428], ["Si", 0.5, 0.5, 0.2428], ["Si", 0.75, 0.75, 0.2428], ["Si", 0.125, 0.375, 0.2023], ["Si", 0.375, 0.125, 0.2023], ["Si", 0.125, 0.875, 0.2023], ["Si", 0.375, 0.625, 0.2023], ["Si", 0.625, 0.375, 0.2023], ["Si", 0.875, 0.125, 0.2023], ["Si", 0.625, 0.875, 0.2023], ["Si", 0.875, 0.625, 0.2023], ["Si", 0.0, 0.25, 0.1619], ["Si", 0.25, 0.0, 0.1619], ["Si", 0.0, 0.75, 0.1619], ["Si", 0.25, 0.5, 0.1619], ["Si", 0.5, 0.25, 0.1619], ["Si", 0.75, 0.0, 0.1619], ["Si", 0.5, 0.75, 0.1619], ["Si", 0.75, 0.5, 0.1619], ["Si", 0.125, 0.125, 0.1214], ["Si", 0.375, 0.375, 0.1214], ["Si", 0.125, 0.625, 0.1214], ["Si", 0.375, 0.875, 0.1214], ["Si", 0.625, 0.125, 0.1214], ["Si", 0.875, 0.375, 0.1214], ["Si", 0.625, 0.625, 0.1214], ["Si", 0.875, 0.875, 0.1214], ["Si", 0.9991, 0.0033, 0.081], ["Si", 0.2438, 0.2513, 0.0799], ["Si", 0.0026, 0.499, 0.0782], ["Si", 0.2479, 0.7503, 0.0807], ["Si", 0.501, 0.0026, 0.0828], ["Si", 0.7523, 0.2477, 0.0809], ["Si", 0.5014, 0.5041, 0.0821], ["Si", 0.7493, 0.7475, 0.0809], ["Si", 0.1255, 0.3722, 0.0346], ["Si", 0.3792, 0.1281, 0.0427], ["Si", 0.1223, 0.8757, 0.0399], ["Si", 0.3799, 0.6301, 0.0415], ["Si", 0.6276, 0.3812, 0.0426], ["Si", 0.8901, 0.1388, 0.04], ["Si", 0.6311, 0.8863, 0.0431], ["Si", 0.8743, 0.6273, 0.038], ["Si", 0.9877, 0.2839, 0.9848], ["Si", 0.2697, 0.988, 0.0043], ["Si", 0.9703, 0.7812, 0.9992], ["Si", 0.2803, 0.4846, 0.0014], ["Si", 0.4831, 0.2768, 0.0049], ["Si", 0.775, 0.995, 0.0047], ["Si", 0.4945, 0.7761, 0.0046], ["Si", 0.7701, 0.4773, 0.9997], ["O", 0.3264, 0.8707, 0.7131], ["O", 0.9706, 0.8332, 0.7764], ["O", 0.4587, 0.2382, 0.6996], ["B", 0.4756, 0.4048, 0.4706], ["O", 0.1222, 0.6221, 0.4201], ["B", 0.9825, 0.555, 0.5612], ["O", 0.3033, 0.1786, 0.9148], ["Zn", 0.3623, 0.5153, 0.9224], ["O", 0.3741, 0.8765, 0.9818], ["B", 0.5962, 0.6445, 0.8085], ["B", 0.3945, 0.115, 0.768], ["O", 0.5169, 0.5931, 0.9092], ["O", 0.3853, 0.3795, 0.9866], ["B", 0.4429, 0.5166, 0.5364], ["O", 0.1193, 0.117, 0.4158], ["B", 0.5986, 0.5658, 0.8786], ["O", 0.2126, 0.9782, 0.843], ["O", 0.6284, 0.11, 0.4162], ["O", 0.4181, 0.8516, 0.4975], ["O", 0.4599, 0.4206, 0.5108], ["O", 0.1983, 0.1616, 0.516], ["O", 0.6992, 0.0521, 0.9667], ["O", 0.623, 0.1575, 0.5009], ["Zn", 0.8951, 0.1121, 0.5991], ["O", 0.5885, 0.1502, 0.5995], ["O", 0.7752, 0.1659, 0.5655], ["O", 0.7632, 0.9786, 0.7705], ["O", 0.6135, 0.9865, 0.8822], ["O", 0.5055, 0.7516, 0.7222], ["B", 0.068, 0.5792, 0.7984], ["B", 0.6742, 0.2244, 0.5806], ["O", 0.1651, 0.9291, 0.6698], ["O", 0.9634, 0.9714, 0.449], ["B", 0.1449, 0.5723, 0.6053], ["O", 0.3115, 0.1784, 0.8438], ["B", 0.0109, 0.3833, 0.8362], ["B", 0.8999, 0.9433, 0.8767], ["O", 0.1811, 0.7203, 0.5291], ["O", 0.0284, 0.4607, 0.8045], ["O", 0.8409, 0.2121, 0.6756], ["O", 0.1184, 0.6785, 0.8967], ["O", 0.3901, 0.1259, 0.6269], ["B", 0.7439, 0.2598, 0.6952], ["B", 0.2055, 0.1154, 0.9299], ["O", 0.9349, 0.0405, 0.6456], ["B", 0.1941, 0.887, 0.6328], ["O", 0.0571, 0.4059, 0.8737], ["O", 0.6541, 0.3482, 0.577], ["O", 0.2152, 0.0613, 0.966], ["O", 0.6781, 0.7307, 0.8074], ["O", 0.0532, 0.0933, 0.8152], ["O", 0.6281, 0.7744, 0.8979], ["Zn", 0.4663, 0.4376, 0.7839], ["B", 0.8894, 0.0921, 0.6786], ["O", 0.4538, 0.4963, 0.4442], ["B", 0.5394, 0.8563, 0.5092], ["B", 0.5525, 0.6432, 0.7342], ["O", 0.8181, 0.8995, 0.4965], ["B", 0.2004, 0.8713, 0.7046], ["B", 0.2955, 0.0614, 0.8289], ["Zn", 0.653, 0.0851, 0.7949], ["O", 0.7966, 0.773, 0.4412], ["O", 0.2631, 0.2555, 0.454], ["O", 0.6198, 0.8136, 0.4791], ["B", 0.2562, 0.6305, 0.5435], ["O", 0.0499, 0.1028, 0.5625], ["O", 0.4067, 0.781, 0.9171], ["O", 0.667, 0.1881, 0.7172], ["O", 0.6448, 0.1661, 0.8417], ["B", 0.3914, 0.7672, 0.7056], ["O", 0.162, 0.9509, 0.5991], ["B", 0.0464, 0.7606, 0.7565], ["B", 0.5379, 0.3933, 0.5842], ["O", 0.5496, 0.2134, 0.9672], ["Zn", 0.6745, 0.0328, 0.5342], ["B", 0.5187, 0.1991, 0.4869], ["O", 0.3693, 0.0327, 0.7973], ["O", 0.0174, 0.7241, 0.9564], ["O", 0.8467, 0.3981, 0.4969], ["B", 0.1379, 0.0702, 0.5918], ["Zn", 0.817, 0.8224, 0.7984], ["O", 0.7187, 0.3845, 0.6917], ["B", 0.0886, 0.9988, 0.8391], ["O", 0.3679, 0.6122, 0.5267], ["O", 0.976, 0.6397, 0.5311], ["O", 0.2468, 0.5552, 0.9603], ["B", 0.6437, 0.1113, 0.8771], ["O", 0.2516, 0.7766, 0.6277], ["B", 0.2641, 0.6745, 0.6521], ["B", 0.9625, 0.1751, 0.8055], ["O", 0.2055, 0.8212, 0.9427], ["O", 0.0035, 0.2628, 0.5161], ["O", 0.8691, 0.8873, 0.9873], ["B", 0.1174, 0.7354, 0.9324], ["B", 0.8609, 0.38, 0.4565], ["O", 0.2551, 0.2065, 0.6765], ["B", 0.3839, 0.8604, 0.4587], ["B", 0.4768, 0.1982, 0.6102], ["B", 0.3293, 0.822, 0.9445], ["O", 0.5552, 0.5727, 0.8397], ["O", 0.1222, 0.8095, 0.7274], ["O", 0.5019, 0.5079, 0.5722], ["O", 0.8877, 0.0312, 0.7143], ["B", 0.0025, 0.4075, 0.9118], ["O", 0.275, 0.555, 0.8685], ["O", 0.7227, 0.5216, 0.9552], ["O", 0.0531, 0.6334, 0.7623], ["O", 0.182, 0.1673, 0.6123], ["O", 0.0233, 0.5882, 0.5989], ["O", 0.9471, 0.4524, 0.4386], ["O", 0.712, 0.5204, 0.8843], ["B", 0.9385, 0.8976, 0.4804], ["O", 0.5172, 0.2942, 0.4585], ["O", 0.6142, 0.5636, 0.7103], ["O", 0.4391, 0.9488, 0.4354], ["O", 0.5123, 0.1616, 0.7646], ["O", 0.3232, 0.4288, 0.8109], ["O", 0.8895, 0.1552, 0.7732], ["O", 0.9512, 0.1578, 0.9581], ["O", 0.3065, 0.1503, 0.7417], ["B", 0.8503, 0.0513, 0.7521], ["O", 0.0274, 0.829, 0.4977], ["B", 0.3177, 0.2366, 0.8793], ["O", 0.3449, 0.3619, 0.8798], ["B", 0.313, 0.4469, 0.8494], ["O", 0.8613, 0.3638, 0.9893], ["B", 0.9819, 0.0979, 0.9247], ["O", 0.3435, 0.6716, 0.6836], ["O", 0.1204, 0.6464, 0.8282], ["B", 0.6764, 0.8796, 0.8836], ["O", 0.5688, 0.3704, 0.7432], ["O", 0.2921, 0.7867, 0.4441], ["B", 0.0594, 0.7293, 0.5202], ["O", 0.8955, 0.4709, 0.9142], ["O", 0.0987, 0.1043, 0.9086], ["O", 0.7974, 0.8756, 0.8665], ["O", 0.1956, 0.5749, 0.6429], ["O", 0.5312, 0.606, 0.7735], ["O", 0.5607, 0.7306, 0.9645], ["O", 0.6603, 0.1801, 0.9105], ["B", 0.5302, 0.7288, 0.9233], ["B", 0.0847, 0.1811, 0.5304], ["O", 0.0058, 0.9211, 0.8564], ["O", 0.4032, 0.1583, 0.4998], ["O", 0.5808, 0.8957, 0.5442], ["O", 0.0557, 0.3521, 0.9433], ["B", 0.551, 0.2339, 0.7296], ["B", 0.2887, 0.1933, 0.4888], ["B", 0.7407, 0.8279, 0.4732], ["B", 0.342, 0.2003, 0.7056], ["B", 0.9327, 0.3651, 0.5234], ["B", 0.6387, 0.1463, 0.9491], ["O", 0.2235, 0.5521, 0.5739], ["O", 0.4525, 0.3204, 0.6032], ["O", 0.9562, 0.4335, 0.5567], ["O", 0.7912, 0.2941, 0.4385], ["B", 0.2772, 0.1687, 0.6388], ["O", 0.9485, 0.277, 0.8286], ["B", 0.635, 0.4408, 0.7152], ["O", 0.8925, 0.0293, 0.9059], ["B", 0.7772, 0.5033, 0.9192], ["B", 0.1693, 0.6268, 0.8645], ["O", 0.6305, 0.6197, 0.413]]}, "definitions": "The barrier for holes is the channel's valence edge less the insulator's, and that for electrons is the insulator's conduction edge less the channel's. By our own rule, the glass's valence edge passes over one filled level for every 20 anions, which in oxides usually puts it 0.2 to 0.7 eV under the highest, and with nitrogen can put it further. Its conduction edge passes over up to as many empty levels that are spread over fewer than ten atoms.", "run_times": ["r²SCAN and HSE06 on the channel's crystal in our DFT code (8 atoms): 26 s on 16 vCPUs (Intel Xeon).", "melt, quench and vibrations of the glass with PET-MAD, 6 runs (130 atoms): 3,396 to 3,554 s each on 4 vCPUs (AMD EPYC).", "r²SCAN relaxation of the glass in our DFT code, 6 runs (130 atoms): 286 to 789 s each on 16 vCPUs (AMD EPYC).", "levels of the glass in our DFT code, once with HSE06 and twice with dielectric-dependent PBE0, 6 runs (130 atoms): 367 to 779 s each on 16 vCPUs (AMD EPYC, Intel Xeon).", "melt and quench of the insulator on the channel with PET-MAD, 10 runs (251 atoms): 706 to 3,174 s each on 16 vCPUs (AMD EPYC, Intel Xeon).", "r²SCAN relaxation of the stack in our DFT code, 10 runs (251 atoms): 131 to 275 s each on 16 vCPUs (AMD EPYC, Intel Xeon)."]}